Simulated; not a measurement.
{"formula": "ScIr2Zn", "space_group": "P4/mmm", "property": "Mössbauer parameters", "of": {"nucleus": "193Ir"}, "method": {"name": "r²SCAN", "program": "dft", "known_error": "These runs use's own PAW data, which differ from the ground state's."}, "notes": ["Spin–orbit coupling is left out, which can move the gradients at and beside Ir. In our tests it moved some heavy elements' by next to nothing, and Bi's in Bi₂Se₃ by over half.", "Where the asymmetry is near 1, the signs and Vzz's axis say little."], "caution": "The crystal's structure or ground state is in some doubt; see the notes after the results.", "structure": {"cell": {"a": 4.096, "c": 3.562}, "sites": [["Sc", "1a", 0, 0, 0], ["Ir", "2e", 0, 0.5, 0.5], ["Zn", "1c", 0.5, 0.5, 0]], "relaxed_in": "r²SCAN", "starting_structure": "a calculated one from the Alexandria database"}, "values": {"sites": {"Ir": {"isomer_shift_mm_per_s": 0.21, "quadrupole_splitting_mm_per_s": -2.38, "Vzz_1e21_V_per_m2": -13.5, "asymmetry": 0.95, "Vzz_axis": "at right angles to c"}}}, "ground_state": {"method": "r²SCAN", "program": "dft", "energy_above_hull_meV_per_atom": 39, "magnetic_order": "none"}, "notes_on_the_results": {"notes": ["The parameters are for atoms at rest. Velocities are for the γ ray of 73 keV. The splitting has the sign of eQVzz, for the ground level's tabulated quadrupole moment Q of +751 mb (Stone, IAEA, INDC(NDS)-0833, 2021).", "By Löwdin's projections in the DFT code, Ir's d orbitals hold 8.27 electrons, and dxy + dx²−y² − (dxz + dyz)/2 − dz² is +0.03, with z along the axis of Vzz. These counts move charge from anions to cations, so they compare only between sites with like neighbours, and to about 0.03 electron. A positive imbalance makes Vzz more positive, but uneven p orbitals, which aren't counted, often outweigh it.", "The isomer shift is against Ir metal, from the density at the nucleus by a straight line that is fitted to the measured shifts of 7 sites. So few sites make the known error itself unsure, and five of them are complex ions, which we calculated in salts of our own choice.", "The remaining notes are on the crystal's structure and ground state.", "Started from a learned potential's guess instead, DFT relaxes the crystal into another form, with space group P4/mmm and 14.92 Å³ per atom, which is 6 meV per atom lower, and which the energy above the hull doesn't count."]}, "run_times": {"this_property": ["r²SCAN single point with electric field gradients (4 atoms, 15,884 k-points): 46 s on 4 vCPUs (Intel Xeon).", "r²SCAN single point with electric field gradients on a coarser k-mesh as a check (4 atoms, 6,272 k-points): 36 s on 4 vCPUs (Intel Xeon).", "r²SCAN single point (4 atoms, 3,328 k-points): 23 s on 4 vCPUs (AMD EPYC).", "Together these used 7.0 vCPU-minutes."]}}